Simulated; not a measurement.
{"formula": "Sr5In2As6", "space_group": "Pbam", "property": "relaxed structure and formation energy", "method": {"name": "r²SCAN+rVV10", "program": "dft"}, "notes": ["A learned potential took the relaxation's first steps, and DFT finished it. No distortion of lower symmetry was looked for, except any that an order of spins or orbitals brings, so the crystal may be unstable against one.", "The hull is built from a list of measured and predicted phases of these elements, in the same method. Most of those were relaxed by a learned potential and then loosely by DFT, which in a few left the potential's cell as it was.", "A label such as Sr1 counts that element's sites, in the structure's order.", "The formation energy is relative to fcc Sr (ferromagnetic in r²SCAN+rVV10, unlike the real metal; the moments lower that metal by about 8 meV per Sr atom), fcc In and grey As.", "Our list of phases has no other structure of this formula, so none was compared."], "caution": "Some of these results are doubtful; see the notes after them.", "structure": {"cell": {"a": 12.029, "b": 13.931, "c": 4.386}, "sites": [["Sr", "2a", 0, 0, 0], ["Sr", "4g", 0.0862, 0.2532, 0], ["Sr", "4g", 0.1758, 0.5145, 0], ["In", "4h", 0.1714, 0.7147, 0.5], ["As", "4g", 0.1623, 0.8224, 0], ["As", "4h", 0.0192, 0.4115, 0.5], ["As", "4h", 0.154, 0.0991, 0.5]], "relaxed_in": "r²SCAN+rVV10", "before_relaxation": {"source": "a calculated one from the Alexandria database", "space_group": "Pbam", "cell": {"a": 12.142, "b": 14.107, "c": 4.437}, "sites": [["Sr", "2a", 0, 0, 0], ["Sr", "4g", 0.0863, 0.2532, 0], ["Sr", "4g", 0.1752, 0.5154, 0], ["In", "4h", 0.1713, 0.7152, 0.5], ["As", "4g", 0.1624, 0.8234, 0], ["As", "4h", 0.0201, 0.4114, 0.5], ["As", "4h", 0.1535, 0.0991, 0.5]]}}, "values": {"formation_energy_eV_per_atom": -1.149, "energy_above_hull_meV_per_atom": 0, "cohesive_energy_eV_per_atom": 3.72, "band_gap_eV": 0.42, "gap_is_direct": true, "least_direct_gap_eV": 0.42, "density_g_per_cm3": 5.05, "volume_Å3_per_atom": 28.27, "magnetic_order": "none", "dimensions_of_bonding": 3, "is_polar": false, "nearest_neighbours_Å": {"As–As": 2.51, "In–As": 2.65, "Sr–As": 3.15}, "neighbours": {"Sr1 and Sr2": "6 As at 3.15 to 3.21 Å [SrAs₆ octahedron, angles 86 to 93°]", "Sr3": "7 As at 3.22 to 3.37 Å", "In": "4 As (1 at 2.65, 2 at 2.66 and 1 at 2.89 Å) [InAs₄ tetrahedron, angles 105 to 112°]", "As1": "2 In at 2.66 Å (111° apart) and 4 Sr at 3.15 to 3.31 Å", "As2": "1 As at 2.51 Å, 1 In at 2.89 Å and 6 Sr (2 at 3.21, 2 at 3.23 and 2 at 3.37 Å)", "As3": "1 In at 2.65 Å and 6 Sr (2 at 3.18, 2 at 3.19 and 2 at 3.22 Å)"}, "shortest_distances_of_other_pairs_Å": {"Sr–In": 3.55, "Sr–Sr": 3.68}, "lowest_mixture_of_other_formulas": [{"formula": "Sr3In2As4", "space_group": "Pnnm", "share_of_atoms": 0.462, "formation_energy_eV_per_atom": -1.067, "structure_is_by_analogy": true}, {"formula": "Sr3InAs3", "space_group": "Pnma", "share_of_atoms": 0.359, "formation_energy_eV_per_atom": -1.219, "structure_is_by_analogy": true}, {"formula": "Sr3As4", "space_group": "Fdd2", "share_of_atoms": 0.179, "formation_energy_eV_per_atom": -1.163, "structure_is_from": "the Materials Project"}], "energy_above_that_mixture_meV_per_atom": -11}, "notes_on_the_results": {"notes": ["With a gap as narrow as this crystal's, r²SCAN+rVV10 can put the wrong valley lowest, as it does in Ge.", "Through its 6 As, Sr1 shares faces with 4 Sr, edges with 2 Sr, and corners with 10 Sr (Sr–As–Sr 128 to 146°) and 8 In. Through its 6 As, Sr2 shares faces with 2 Sr, edges with 4 Sr and 4 In, and corners with 12 Sr (Sr–As–Sr 128 to 152°). Through its 7 As, Sr3 shares faces with 5 Sr, edges with 4 Sr and 2 In, and corners with 9 Sr and 4 In. Through its 4 As, In shares edges with 6 Sr, and corners with 8 Sr and 2 In (In–As–In 111°).", "The relaxed crystal is itself among the listed phases, one built by analogy with a form of Sr₅In₂Sb₆.", "No moments survive from a start with parallel spins.", "The band gap is direct, at a point near k = (0, 0.42, 0). Here k is in the reciprocal axes of the conventional cell.", "In r²SCAN+rVV10, a gap as narrow as this crystal's is often half the real one, or less."], "on_the_method": {"known_error": "On compounds with a large volume per atom in our tests, it missed measured formation enthalpies by 0.06 eV per atom and volumes by 1.7% on average. Its competing phases and elements may have used any of our builds. Put on one zero, their energies agreed within 0.13 meV per atom in nine of ten, but about one magnetic run in fifty ended in another state."}}, "run_times": {"relaxation_and_ground_state": ["The learned potential PET-MAD, first guess at the structure, which DFT may not use (26 atoms): 13 s on 4 vCPUs (AMD EPYC).", "r²SCAN+rVV10 single point, 2 runs (26 atoms): 15 s (12 k-points, spin-polarised) and 19 s (81 k-points) on 16 vCPUs (AMD EPYC).", "r²SCAN+rVV10 relaxation (26 atoms, 32 k-points, 6 steps): 21 s on 16 vCPUs (AMD EPYC).", "r²SCAN+rVV10 single point with band energies, 3 runs (26 atoms, 40 k-points): from 19 s (bands at 13 k-points) to 48 s (bands at 71 k-points) on 16 vCPUs (AMD EPYC), summing to 86 s.", "Together these used 38 vCPU-minutes."]}}